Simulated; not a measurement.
{"formula": "Cs3AuTe2", "space_group": "R-3c", "property": "spin–orbit splittings at the band edges", "method": {"name": "r²SCAN with spin–orbit coupling", "program": "dft", "known_error": "In our tests on 11 semiconductors with no atom heavier than tellurium, r²SCAN's split-off energies were typically 5% under the measured ones (in Carrier and Wei, arXiv:cond-mat/0403409), while its gaps are usually too narrow, and its spin splittings have had only one test against measurement (Sakano et al., arXiv:1205.3005)."}, "notes": ["The bands, and so the gap, were made self-consistent with spin–orbit coupling, with no atom moved.", "The crystal has an inversion, which with time reversal keeps every level twofold, so no band's spins are split.", "The remaining notes are on the crystal's structure and ground state.", "The gap in r²SCAN+rVV10 is typically 20 to 30% too narrow, by our tests.", "With spin–orbit coupling a gap in r²SCAN+rVV10 is usually too narrow, so it needn't be nearer the real one than the gap without."], "values": {"r²SCAN_gap_without_the_coupling_eV": 2.34, "r²SCAN_gap_with_the_coupling_eV": 2.13, "valence_top_at": "Γ", "conduction_bottom_at": "Γ", "valence_spin_splitting_meV": 0, "valence_spin_splitting_coefficient_α_eV_Å": 0, "conduction_spin_splitting_meV": 0, "conduction_spin_splitting_coefficient_α_eV_Å": 0}, "structure": {"cell": {"a": 10.362, "c": 19.61}, "sites": [["Cs", "18e", 0.2979, 0, 0.25], ["Au", "6b", 0, 0, 0], ["Te", "12c", 0, 0, 0.1325]], "relaxed_in": "r²SCAN+rVV10", "starting_structure": "a guess, made by putting other elements into another crystal's structure, and relaxing or resizing it with learned potentials"}, "ground_state": {"method": "r²SCAN+rVV10", "program": "dft", "energy_above_hull_meV_per_atom": 0, "magnetic_order": "none"}, "notes_on_the_results": {"notes": ["Without the coupling, neither edge is a threefold level that lies clear of the other bands, so no split-off energy is given."]}, "run_times": {"this_property": ["r²SCAN single point, 2 runs (12 atoms): 17 s (3×3×3 k-mesh) and 26 s (80 k-points) on 4 vCPUs (Intel Xeon).", "r²SCAN single point with band energies, 2 runs (12 atoms, 3×3×3 k-mesh): 20 s (bands at 3 k-points) and 40 s (bands at 24 k-points) on 4 vCPUs (Intel Xeon).", "r²SCAN+SOC single point with band energies (12 atoms, 3×3×3 k-mesh, with a search for the band edges over many further k-points): 14 s on 16 vCPUs (AMD EPYC).", "Together these used 11 vCPU-minutes."]}}